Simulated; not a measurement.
{"formula": "Zr3Ir2", "space_group": "P-3m1", "property": "Bader charges", "method": {"name": "r²SCAN, with Bader's analysis of the density", "program": "our DFT code", "known_error": "In our tests on over 100 crystals, our DFT code's and VASP's mean charges of an element differed by 0.01 e in the median, and by about 0.3 e at most, in perchlorates, where our DFT code's match a calculation with all the electrons."}, "notes": ["A Bader charge is not an oxidation state: in a salt it's usually smaller, and in an alloy it also counts how the atoms share the space.", "Our own script averages the atoms' charges, and gives any maximum of the density on a bond between two like atoms of a non-metal or metalloid to those atoms.", "Electrons between the atoms, as in an electride, count as an atom's unless the density has a maximum there.", "The values leave out spin–orbit coupling."], "structure": {"cell": {"a": 4.554, "c": 5.703}, "sites": [["Zr", "1a", 0, 0, 0], ["Zr", "2d", "1/3", "2/3", 0.3422], ["Ir", "2d", "1/3", "2/3", 0.8275]], "relaxed_in": "r²SCAN", "starting_structure": "a calculated one from the Alexandria database"}, "values": {"mean_charges_e": {"Zr": 1.59, "Ir": -2.38}, "mean_basin_volumes_Å3": {"Zr": 14.8, "Ir": 29.0}}, "ground_state": {"method": "r²SCAN", "program": "our DFT code", "energy_above_hull_meV_per_atom": 51, "magnetic_order": "none"}, "notes_on_the_results": {"notes": ["The remaining notes are on the crystal's structure and ground state.", "Another structure of this formula, one built by analogy with a form of Ho₃Ir₂, in space group I4/mcm, lies 36 meV per atom below the crystal."]}, "run_times": {"this_property": ["Our DFT code, r²SCAN single point with Bader charges (5 atoms, 972 k-points): 8 s on 4 vCPUs (AMD EPYC)."]}}